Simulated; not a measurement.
{"formula": "Y4Sb2TeSe", "space_group": "P2/m", "property": "electric field gradients and quadrupole couplings", "method": {"name": "r²SCAN+rVV10", "program": "dft", "known_error": "In our tests on 74 crystals, 83 quadrupole couplings of various elements lay typically 10% from the measured ones, and within 25% four times in five, though small ones can be far off."}, "notes": ["The gradients are for atoms at rest. Vzz is the tensor's principal value of largest size. A coupling is the size of eQVzz/h, for the isotope's tabulated quadrupole moment Q (Stone, IAEA, INDC(NDS)-0833, 2021). A site's number counts its element's sites in the structure's order.", "Spin–orbit coupling is left out, which can move the gradients at and beside Sb and Te. In our tests it moved some heavy elements' by next to nothing, and Bi's in Bi₂Se₃ by over half."], "caution": "Some of these results are doubtful; see the notes after them.", "values": {"sites": {"Y1": {"Vzz_1e21_V_per_m2": 1.2, "asymmetry": 0.27}, "Y2": {"Vzz_1e21_V_per_m2": -1.47, "asymmetry": 0.28}, "Sb1": {"Vzz_1e21_V_per_m2": 1.61, "asymmetry": 0.12, "Vzz_axis": "at 52° to its shortest bond (to Y)", "isotope": "121Sb", "quadrupole_coupling_size_MHz": 21.1, "highest_NQR_line_MHz": 6.31}, "Sb2": {"Vzz_1e21_V_per_m2": 1.99, "asymmetry": 0.25, "Vzz_axis": "at 53° to its shortest bond (to Y)", "isotope": "121Sb", "quadrupole_coupling_size_MHz": 26.1, "highest_NQR_line_MHz": 7.75}, "Te": {"Vzz_1e21_V_per_m2": -3.84, "asymmetry": 0.45}, "Se": {"Vzz_1e21_V_per_m2": -2.0, "asymmetry": 0.78}}}, "structure": {"cell": {"a": 7.408, "b": 4.299, "c": 7.448, "beta": 109.47}, "sites": [["Y", "2m", 0.2464, 0, 0.7404], ["Y", "2n", 0.2523, 0.5, 0.2585], ["Sb", "1a", 0, 0, 0], ["Sb", "1f", 0, 0.5, 0.5], ["Te", "1e", 0.5, 0.5, 0], ["Se", "1g", 0.5, 0, 0.5]], "relaxed_in": "r²SCAN+rVV10", "starting_structure": "a calculated one from the Alexandria database"}, "ground_state": {"method": "r²SCAN+rVV10", "program": "dft", "energy_above_hull_meV_per_atom": 26, "magnetic_order": "none"}, "notes_on_the_results": {"notes": ["By Löwdin's projections, Sb1's p orbital along the axis of Vzz holds 1.35 electrons, and the two across it 1.34 each on average; Sb2's p orbital along the axis of Vzz holds 1.34 electrons, and the two across it 1.33 each on average. These counts move charge from anions to cations, so they compare only between sites with like neighbours, and to about 0.03 electron. In our tests an imbalance of under 0.2 electron followed the gradient poorly.", "At Y1, Y2, Te and Se, a coarser mesh of k-points may change the gradient by up to a quarter, or by 0.04 × 10²¹ V/m² where it is small."]}, "run_times": {"this_property": ["r²SCAN+rVV10 single point with electric field gradients, 2 runs (8 atoms): 22 s (864 k-points) and 38 s (1,760 k-points) on 16 vCPUs (AMD EPYC).", "r²SCAN+rVV10 single point (8 atoms, 384 k-points): 15 s on 16 vCPUs (AMD EPYC).", "Together these used 20 vCPU-minutes."]}}